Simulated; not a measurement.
{"formula": "BaHgF4", "space_group": "C2/c", "property": "orbital make-up of the electronic states", "method": {"name": "r²SCAN, with Löwdin's projections of the states", "program": "our DFT code", "known_error": "In our tests on 61 crystals, our DFT code and VASP agreed within 0.05 eV on a centre and 1 point on a share nine times in ten, but another choice of orbitals often changes a share by 10 to 60% of itself, and typically moves a centre by 0.1 eV, or by 0.3 for an early metal's d and 0.7 for a metal's p."}, "notes": ["Our DFT code projects the states on free atoms' orbitals, made orthogonal by Löwdin's method, and our own script averages over energy, so counts and shares are approximate.", "A shell's centre is the mean energy of the middle 80% of its filled states, over all its element's atoms, and its marks are the means around their 10% and 90% points. Its count includes its share of the bonds, so a formally empty shell has one too.", "What a shell has below the lowest energy that is counted, as in the 2s bands of N, O and F, is left out, so its count can be short.", "Energies are from the valence-band top, and states are counted down to −12 eV, or −17 for Ba 5p and Hg 5d. A shell may have gaps between its marks, so its centre is a mean and needn't be a level. Weight in a distant band can pull a mark far out, and the centre too.", "The shares of the highest filled and the lowest empty state are means over any states that are degenerate with them. Those within 0.3 eV can differ, since a flatter band nearby can outweigh that state.", "The empty d shell of Ba is projected on for the shares, and not for the counts.", "The d shell of Ba is wide enough to take in part of the neighbours' states, so its weight in the filled states can be too high.", "These states are calculated without spin–orbit coupling, which would split Ba 5p and Hg 5d.", "The remaining notes are on the crystal's structure and ground state.", "The gap of a halide in r²SCAN is typically 25 to 35% too narrow, by our tests.", "With spin–orbit coupling a gap in r²SCAN is usually too narrow, so it needn't be nearer the real one than the gap without."], "caution": "Some of these results are doubtful; see the notes after them.", "values": {"filled_shells": {"Ba 5p": {"electrons_per_atom": 5.9, "centre_eV": -9.17, "lower_mark_eV": -9.3, "upper_mark_eV": -7.5}, "Hg 5d": {"electrons_per_atom": 9.9, "centre_eV": -3.87, "lower_mark_eV": -5.0, "upper_mark_eV": -1.1}, "F 2p": {"electrons_per_atom": 5.8, "centre_eV": -2.04, "lower_mark_eV": -4.1, "upper_mark_eV": -0.9}}, "shares_within_0.3_eV_of_the_valence_band_top_percent": {"F 2p": 65, "Hg 5d": 31, "Ba 5d": 1, "the rest": 3}, "shares_within_0.3_eV_of_the_conduction_band_bottom_percent": {"F 2p": 17, "Hg 5d": 4, "the rest": 78}, "shares_of_the_highest_filled_state_percent": {"F 2p": 64, "Hg 5d": 32, "Ba 5d": 1, "the rest": 3}, "shares_of_the_lowest_empty_state_percent": {"F 2p": 15, "Hg 5d": 4, "the rest": 80}}, "structure": {"cell": {"a": 12.724, "b": 6.076, "c": 6.129, "beta": 114.15}, "sites": [["Ba", "4e", 0, 0.2335, 0.25], ["Hg", "4c", 0.25, 0.25, 0], ["F", "8f", 0.1155, 0.4375, 0.0257], ["F", "8f", 0.1393, 0.0327, 0.6444]], "relaxed_in": "r²SCAN", "starting_structure": "a calculated one from the Open Quantum Materials Database"}, "ground_state": {"method": "r²SCAN", "program": "our DFT code", "energy_above_hull_meV_per_atom": 26, "magnetic_order": "none"}, "notes_on_the_results": {"notes": ["The highest energy at which Ba 5p holds most of the states is −8.89 eV, and the next band begins 3.35 eV above that.", "The rest of the states lies in shells that aren't named, such as most elements' outer s, or in no orbital, as between the atoms. At the conduction-band bottom it is so large that the named shells are a poor description. Most metals' empty p shells aren't projected on, so their neighbours' counts and shares take in part of that weight."]}, "run_times": {"this_property": ["Our DFT code, r²SCAN single point with density of states, 2 runs (12 atoms, 5×5×5 k-mesh, 1,210-point k-mesh for the density of states): 19 to 20 s each on 16 vCPUs (AMD EPYC).", "Of these, the runs added for the analysis of the shells (methods run: r²SCAN) used 5.1 vCPU-minutes.", "Of these, the runs added for the analysis of the band edges (methods run: r²SCAN) used 5.3 vCPU-minutes.", "A calculation may also rest on runs that weren't added for it."]}}